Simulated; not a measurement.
{"formula": "HgCdS2", "space_group": "Pmn2_1", "property": "point defect", "of": {"defect": "Fe on Cd's site"}, "method": {"name": "r²SCAN+rVV10 supercell at one k-point, searched from several starting structures in PBEsol, corrected for its size, and set against HSE06's band edges", "program": "VASP 6.6.1, with our DFT code for the band edges and the permittivity, and pydefect 0.10.1 for the correction", "known_error": "Twenty-nine levels of Ti to Cu, nearly all in tetrahedral semiconductors, were 0.2 eV from measured ones on average, but both in gaps of over 3.5 eV were 0.8 too high; formation energies were 0.5 eV off for Schottky and Frenkel pairs, nearly all in halides, and a like calculation of neutral oxygen vacancies was 0.8 eV off."}, "notes": ["Charges from +4 to −2 were calculated, in a supercell of 48 atoms whose images lie 9.9 Å apart. There, at one mean-value k-point, away from Γ, VASP relaxed 33 defect structures with PBEsol, and then, with r²SCAN+rVV10, the best at each charge that the defect held. A relaxation stops, often at its first step in the second functional, once it is predicted to gain under 4 meV more in the first or 8 meV in the second, and that gain is counted. One that runs out of steps may have up to 50 meV left. The size correction (after Kumagai and Oba) uses a static permittivity of 12.4 to 14.1 by axis.", "Where Fe has a partly filled d or f shell, its levels are less sure, since r²SCAN misplaces such a shell.", "The remaining notes are on the crystal's structure and ground state.", "Without spin–orbit coupling, a narrow gap in r²SCAN+rVV10 of a compound of Sb, Te, Hg or Tl can be too wide as well as too narrow."], "caution": "Some of these results are doubtful; see the notes after them.", "values": {"host_band_gap_eV": 1.24, "stable_charges": [1, 0], "transition_levels": [{"charges": "+1/0", "above_valence_band_eV": 0.93, "below_conduction_band_eV": 0.31}], "formation_energy_with_fermi_level_at_valence_band_top_eV": {"+1": -0.54, "0": 0.39, "-1": 2.61}, "formation_energy_with_fermi_level_in_mid_gap_eV": 0.08, "growth_for_these_energies": {"favours_the_defect": "most", "chemical_potentials_from_elements_at_0_K_eV": {"Fe": -0.74, "Cd": -1.09}, "in_equilibrium_with": ["the phases into which the crystal would decompose, in its place", "elemental Hg", "solid FeS₂ from the Materials Project"]}, "unpaired_electrons": {"+1": 5, "0": 4}, "capture_of_a_carrier": {"charge_before": 0, "captures": "hole", "zero_phonon_line_eV": 0.93, "relaxation_energy_eV": 0.23, "mean_phonon_energy_meV": 30, "huang_rhys_factor": 7.6, "classical_barrier_to_nonradiative_capture_eV": 0.54, "emission_peak_if_radiative_eV": 0.7, "emission_width_at_300_K_eV": 0.27}}, "structure": {"cell": {"a": 4.162, "b": 7.18, "c": 6.78}, "sites": [["Hg", "2a", 0, 0.0849, 0], ["Cd", "2a", 0, 0.4174, 0.4981], ["S", "2a", 0, 0.0846, 0.6222], ["S", "2a", 0, 0.4207, 0.1242]], "relaxed_in": "r²SCAN+rVV10", "starting_structure": "a calculated one from the Alexandria database"}, "ground_state": {"method": "r²SCAN+rVV10", "program": "our DFT code", "energy_above_hull_meV_per_atom": 25, "magnetic_order": "none"}, "notes_on_the_results": {"notes": ["Aligned by the mean electrostatic potential, HSE06's valence-band top lies 0.35 eV below r²SCAN+rVV10's, and its conduction-band bottom 0.29 eV above r²SCAN+rVV10's, whose gap is 0.61 eV with the supercell's settings. These values leave out spin–orbit coupling, which narrows the ground state's gap by 0.02 eV. Unless it is said below, a deep level stays put while those edges move, so its depth changes by that edge's shift.", "At a charge of 0, with four unpaired electrons and 93% of the atoms' spin on one Fe, it has 4 S at 2.32 to 2.35 Å, where Cd had 4 S at 2.53 Å. At a charge of +1, with five unpaired electrons and 83% of the atoms' spin on one Fe, it has 4 S at 2.27 to 2.30 Å, where Cd had 4 S at 2.53 Å.", "These energies put the crystal 25 meV per atom above its competing phases of other formulas, which is within the functional's error, so it is taken as level with them, which narrows the chemical potentials' range or fixes them.", "At a charge of 0 the defect can capture a hole from the valence-band top, which frees 0.93 eV. The atoms then move, by 2.6 amu^½ Å in mass-weighted distance, and give 0.23 eV to phonons, so the emission peaks at 0.70 eV. Of that relaxation, 0.11 eV is the correction for the cell's size, mostly for the ions' polarisation beyond it. The motion and its forces are only those within the cell. By the forces that set off that motion, the phonons' mean energy is 30 meV, and so the Huang–Rhys factor is 7.6. That makes the band 0.19 eV wide at half its height in the cold, and 0.27 eV at 300 K. The two states' parabolas cross 0.54 eV up, which is the classical barrier to capture without light. Any error in HSE06's gap passes into these energies. Stiff modes rule the phonons' mean energy, so the Huang–Rhys factor is a lower bound. This isn't the light of a transition within Fe's own d or f shells, which wasn't calculated. In our tests in GaN, this method's emission peaks were 0.15 to 0.9 eV too low.", "These numbers aren't settled, and are only for information. With the Fermi level at the valence-band top, the formation energy came out at 1.46 eV at a charge of +3.", "With the Fermi level at the valence-band top, the formation energy is 0.89 eV at a charge of +2 and 4.96 eV at −2. By these runs those charges are never stable, and in a larger cell the defect may not keep them.", "With the Fermi level less than 0.54 eV above the valence-band top its energy is below zero, so it would form until it had pushed the Fermi level back.", "At a charge of −1, where it isn't stable, the last carriers may be the band's own, which only so small a cell holds near the defect. An electron that might trap itself beside it wasn't sought. Places off the site weren't searched at a charge of 0, and so small an ion may lie lower at one. Only the nearest neighbours are listed, so longer bonds may be left out."]}, "run_times": {"this_property": ["Our DFT code, r²SCAN single point, 2 runs (8 atoms): 9 s (54 k-points) and 19 s (180 k-points) on 4 vCPUs (AMD EPYC).", "Our DFT code, r²SCAN single point with band energies (8 atoms, 128 k-points, bands at 142 k-points): 17 s on 16 vCPUs (AMD EPYC).", "Our DFT code, r²SCAN single point with band energies, 2 runs (8 atoms, bands at 4 k-points): 15 s (108 k-points) and 17 s (128 k-points) on 4 vCPUs (AMD EPYC).", "Our DFT code, HSE06 single point (8 atoms, 108 k-points): 58 s on 16 vCPUs (AMD EPYC).", "Our DFT code, r²SCAN DFPT Γ-point phonons, permittivity and Born charges with their ground state (8 atoms, 180 k-points, further k-points of its own for the field's response): 65 s on 16 vCPUs (AMD EPYC).", "pydefect, finite-size charge corrections, 38 runs: 2 to 5 s each on 4 vCPUs (AMD EPYC), summing to 92 s.", "Its runs, timed or not, include those on the perfect crystal, and any on an element, but not those behind its hull of competing phases."]}}